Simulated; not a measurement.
{"material": "amorphous Zr₅₈Hf₃₀La₁₂ oxynitride with 27% N", "family": "amorphous high-κ oxides", "design": {"base": "Zr", "second": "Hf", "second_percent": 30, "third": "La", "third_percent": 12, "fourth": null, "fourth_percent": 0, "nitrogen": 27}, "nominal_atomic_percent": {"Hf": 11.07, "La": 4.43, "N": 17.03, "O": 46.06, "Zr": 21.41}, "method": "One cell of this glass, which learned potentials quenched from the melt and DFT then relaxed. One cell's values scatter about the glass's. Springs kept the hot anions from pairing. So fast a quench leaves more disorder than a real glass has, and the composition may really crystallise or unmix. VASP then calculated the cells in r²SCAN+rVV10 at one k-point, without spin. A cell counts as relaxed if no force is over 0.15 eV/Å. A learned potential proposes how the ions follow a strain or a field, and directions in which it slides are pinned. That can leave one cell's modulus a fifth too high. The moduli are Voigt's averages, an upper bound. Neighbours are counted within 1.32 times the cation's usual distance to its three nearest anions, and their means are over the cations. The mean bond length averages each kind of bond's median. The formation energy is from the elements' crystals and molecules, whose runs had their own cutoff and k-meshes, with no correction. The electrons' responses are plain r²SCAN's. The spectrum is of independent electrons on a finer mesh, with the empty bands raised by HSE06's shift. Tauc's line is fitted where α is 30,000 to 200,000 per cm, and no gap is given where it ends well below the cells' lowest transitions. The index is at 633 nm, from ε∞ in a finite field, with that spectrum's dispersion.", "check_against_measurements": {"summary": "Against measurements on dense films and bulk glasses of oxides and oxynitrides, this method's mean error, and its root-mean-square error in a change, were: density 1% low and 5% (45 cases); Young's modulus 18% low and 21% (29 cases); index 1% high and 3% (34 cases); dielectric constant κ 3% low and 37% (76 cases); Tauc gap 13% low and 23% (31 cases, and 1 with no value). Over amorphous materials of all sorts, they were 1% high and 2% for 50 bond lengths, and 1% high and 13% for 53 coordination numbers. No formation energy or thermal conductivity was compared.", "properties": {"density": {"bar": "met", "least_change_taken_as_resolved": "12%"}, "Young's modulus": {"bar": "missed, with an error in a change of 21% (23% among films), against a bar of 11% and 64% for predicting no change", "least_change_taken_as_resolved": "26%"}, "refractive index": {"bar": "missed, with an error in a change of 4.1% among films, against a bar of 3.5% and 19% for predicting no change", "least_change_taken_as_resolved": "7%"}, "dielectric constant κ": {"bar": "missed, with an error in a change of 37% (45% among films), against a bar of 15% and 90% for predicting no change", "least_change_taken_as_resolved": "57%"}, "Tauc gap": {"bar": "missed, with an error in a change of 23%, against a bar of 9% and 39% for predicting no change", "least_change_taken_as_resolved": "26%"}, "mean bond length": {"bar": "missed, with an error in a change of 2.7% among films, against a bar of 2% and 22% for predicting no change", "least_change_taken_as_resolved": "4%"}, "mean coordination number": {"bar": "missed, with an error in a change of 13% (15% among films), against a bar of 10% and 69% for predicting no change", "least_change_taken_as_resolved": "17%"}}}, "known_limit": "In the comparison with measurements, five of nine films with much La or Zr had a calculated κ of 1.6 to 1.8 times the measured one, though two of LaLuO₃ had a third too little. So a rise in κ that comes from adding either may not be real.", "atoms_in_the_cell": {"Hf": 12, "La": 4, "N": 18, "O": 47, "Zr": 22}, "density_g_per_cm3": 7.091, "youngs_modulus_gpa": 134.871, "mean_coordination": 6.421, "mean_bond_length_angstrom": 2.2, "formation_energy_ev_per_atom": -3.08, "static_dielectric_constant": 26.371, "refractive_index": 2.41, "tauc_gap_ev": 3.331, "bulk_modulus_gpa": 128.89, "shear_modulus_gpa": 50.872, "electronic_dielectric_constant": 5.476, "hse06_gap_between_levels_at_gamma_ev": 3.34, "failures": [], "structure_from_the_learned_potential": {"cubic_cell_side_angstrom": 11.09, "positions_angstrom": {"Hf": [[2.915, 2.311, 2.096], [6.403, 10.388, 8.474], [8.517, 10.423, 2.664], [2.62, 7.775, 1.291], [3.573, 7.735, 4.56], [7.856, 4.159, 6.481], [0.196, 7.464, 10.021], [1.955, 4.923, 10.929], [8.963, 9.371, 5.885], [1.103, 8.201, 6.584], [3.974, 4.98, 6.558], [2.002, 5.261, 3.919]], "La": [[8.746, 2.329, 9.668], [10.612, 7.789, 3.109], [1.636, 10.49, 3.761], [0.309, 4.328, 7.793]], "N": [[7.474, 8.642, 8.862], [7.818, 8.828, 1.21], [4.55, 8.21, 0.307], [10.527, 10.205, 2.196], [4.205, 0.699, 6.093], [3.08, 9.214, 5.92], [4.404, 3.586, 8.23], [7.674, 4.742, 4.279], [9.231, 7.257, 10.427], [4.593, 9.183, 8.777], [6.618, 9.931, 6.514], [4.136, 5.143, 10.705], [10.884, 8.851, 5.308], [0.792, 1.078, 5.279], [2.26, 7.114, 10.299], [4.855, 0.758, 8.81], [8.08, 7.357, 6.462], [7.036, 2.423, 5.732]], "O": [[2.116, 1.324, 7.747], [1.395, 0.939, 1.76], [7.827, 0.132, 9.658], [9.061, 4.851, 8.077], [10.488, 2.084, 7.871], [3.957, 5.624, 4.542], [1.367, 3.37, 1.071], [2.052, 6.622, 5.685], [10.023, 2.48, 3.154], [4.144, 9.482, 3.452], [6.67, 5.345, 0.407], [6.57, 6.873, 2.524], [2.14, 4.039, 6.279], [7.045, 3.259, 8.21], [9.84, 10.831, 7.166], [2.268, 0.059, 9.902], [4.549, 3.813, 2.41], [2.054, 3.336, 3.733], [8.952, 11.048, 4.639], [5.57, 10.613, 0.749], [1.874, 3.534, 9.454], [4.164, 6.702, 7.603], [0.24, 5.439, 10.034], [6.582, 2.793, 10.748], [10.812, 0.981, 10.564], [1.333, 9.756, 7.877], [8.441, 8.438, 4.011], [6.13, 5.421, 6.248], [1.888, 7.905, 3.321], [6.529, 10.298, 3.328], [2.571, 9.809, 1.096], [0.048, 5.551, 4.15], [0.555, 8.136, 0.886], [10.865, 7.253, 7.98], [4.221, 7.219, 2.54], [2.284, 5.69, 1.844], [9.6, 3.399, 0.336], [9.754, 3.579, 5.712], [3.945, 1.729, 0.373], [6.514, 6.198, 8.846], [3.298, 1.134, 3.655], [6.329, 1.938, 2.869], [9.32, 5.911, 2.296], [5.583, 7.888, 5.119], [10.67, 9.606, 9.936], [8.237, 0.744, 1.247], [4.501, 3.221, 5.513]], "Zr": [[5.7, 8.827, 2.042], [10.758, 2.196, 1.28], [4.154, 7.157, 9.684], [5.47, 2.128, 7.124], [3.281, 2.074, 9.45], [4.935, 5.535, 1.534], [6.323, 1.385, 1.019], [4.006, 10.227, 10.638], [2.567, 2.09, 5.49], [3.276, 10.538, 7.544], [5.879, 4.385, 9.628], [8.076, 6.67, 0.978], [0.632, 10.37, 0.574], [5.24, 10.38, 4.974], [10.012, 1.395, 5.74], [6.041, 7.716, 7.232], [0.31, 0.306, 8.56], [7.243, 6.792, 4.562], [6.048, 3.35, 4.166], [8.577, 9.399, 10.427], [8.643, 6.812, 8.462], [9.614, 4.318, 3.702]]}}, "structure_relaxed_by_dft": {"cubic_cell_side_angstrom": 11.016, "positions_angstrom": {"Hf": [[2.814, 2.234, 2.061], [6.441, 10.385, 8.369], [8.25, 10.65, 2.59], [2.608, 7.713, 1.263], [3.546, 7.621, 4.484], [7.903, 4.137, 6.453], [0.198, 7.393, 9.956], [1.87, 4.812, 10.897], [8.842, 9.342, 5.795], [1.091, 8.147, 6.525], [4.04, 4.925, 6.447], [1.921, 5.191, 3.944]], "La": [[8.728, 2.433, 9.816], [10.454, 7.806, 3.024], [1.598, 10.367, 3.764], [0.29, 4.351, 7.649]], "N": [[7.446, 8.673, 8.831], [7.706, 8.884, 1.213], [4.517, 8.233, 0.259], [10.283, 10.397, 1.962], [4.194, 0.709, 6.134], [3.095, 9.154, 5.859], [4.385, 3.58, 8.135], [7.623, 4.593, 4.199], [9.166, 7.345, 10.384], [4.613, 9.132, 8.688], [6.575, 9.86, 6.423], [4.094, 5.049, 10.681], [10.828, 8.804, 5.218], [0.846, 1.026, 5.304], [2.236, 7.0, 10.26], [4.819, 0.774, 8.825], [8.017, 7.309, 6.432], [7.148, 2.313, 5.801]], "O": [[2.081, 1.345, 7.752], [1.351, 0.863, 1.853], [7.928, 0.264, 9.415], [8.993, 4.871, 8.095], [10.318, 2.143, 7.868], [3.955, 5.526, 4.385], [1.327, 3.179, 0.98], [2.03, 6.554, 5.634], [9.979, 2.172, 3.47], [4.004, 9.378, 3.399], [6.568, 5.327, 0.417], [6.467, 6.824, 2.509], [2.157, 4.047, 6.092], [7.058, 3.256, 8.218], [9.747, 10.782, 7.042], [2.243, 0.029, 9.862], [4.872, 3.35, 2.231], [2.107, 3.263, 3.66], [8.853, 10.984, 4.548], [5.602, 10.685, 0.816], [1.89, 3.646, 9.26], [4.105, 6.655, 7.506], [0.113, 5.383, 10.106], [6.566, 2.849, 10.706], [10.738, 1.062, 10.481], [1.292, 9.719, 7.773], [8.361, 8.356, 4.006], [6.142, 5.405, 6.213], [1.833, 7.671, 3.267], [6.417, 10.113, 3.391], [2.59, 9.749, 1.115], [10.985, 5.436, 3.87], [0.552, 8.165, 0.87], [10.842, 7.156, 7.918], [4.193, 7.165, 2.474], [2.447, 5.483, 1.845], [9.493, 3.521, 1.292], [9.754, 3.643, 5.674], [3.903, 1.644, 0.367], [6.412, 6.259, 8.837], [3.364, 1.042, 3.627], [6.816, 1.596, 2.959], [9.053, 6.064, 2.341], [5.537, 7.791, 5.059], [10.639, 9.583, 9.795], [8.27, 0.958, 1.016], [4.604, 3.163, 5.442]], "Zr": [[5.624, 8.767, 2.034], [10.472, 1.793, 1.531], [4.128, 7.123, 9.597], [5.492, 2.11, 7.14], [3.195, 2.088, 9.362], [4.861, 5.358, 1.612], [6.029, 1.638, 1.114], [4.058, 10.255, 10.586], [2.596, 2.052, 5.422], [3.227, 10.456, 7.53], [5.836, 4.407, 9.559], [7.917, 6.746, 0.92], [0.705, 10.302, 0.467], [5.069, 10.286, 4.941], [9.92, 1.469, 5.585], [5.971, 7.709, 7.152], [0.202, 0.345, 8.432], [7.215, 6.69, 4.476], [6.206, 3.065, 4.147], [8.573, 9.488, 10.407], [8.559, 6.849, 8.419], [9.49, 4.199, 3.304]]}}, "run_times": ["melt and quench on the learned potential PET-MAD-S 1.6 (with VASP's single points, to correct its pressure), 6 runs (98 to 103 atoms): 6,703 to 8,999 s each on 4 vCPUs (AMD EPYC).", "r²SCAN+rVV10 relaxation in VASP, 6 runs (98 to 103 atoms): 586 to 2,304 s each on 16 vCPUs (AMD EPYC, Intel Xeon).", "r²SCAN response to a field in VASP, 4 runs (100 to 103 atoms): 1,865 to 3,655 s each on 16 vCPUs (AMD EPYC).", "r²SCAN+rVV10 force constants in VASP, 4 runs (100 to 103 atoms): 619 to 1,743 s each on 16 vCPUs (AMD EPYC).", "r²SCAN+rVV10 elastic constants in VASP, 6 runs (98 to 103 atoms): 956 to 1,695 s each on 16 vCPUs (AMD EPYC, Intel Xeon).", "HSE06 levels in VASP, 4 runs (100 to 103 atoms): 235 to 363 s each on 16 vCPUs (AMD EPYC, Intel Xeon).", "r²SCAN optical spectrum in VASP, 4 runs (100 to 103 atoms): 537 to 1,299 s each on 16 vCPUs (AMD EPYC)."]}